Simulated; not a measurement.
{"formula": "Ta2FePtSn2", "space_group": "I-42d", "property": "point defect", "of": {"defect": "Sb on Sn's site"}, "method": {"name": "HSE06 supercell at one k-point, with the atoms held where r²SCAN left them after a search in PBEsol, and corrected for its size", "program": "VASP 6.6.1, with our DFT code for the band gap and the permittivities, and pydefect 0.10.1 for the correction"}, "notes": ["Charges from +1 to −1 were calculated, in a supercell of 60 atoms whose images lie 11.4 Å apart. There, at one mean-value k-point, away from Γ, VASP relaxed ten defect structures with PBEsol, and then, with r²SCAN, the best at each charge that the defect held. A relaxation stops, often at its first step in the second functional, once it is predicted to gain under 4 meV more in the first or 8 meV in the second, and that gain is counted. One that runs out of steps may have up to 50 meV left. The size correction (after Kumagai and Oba) uses a static permittivity of 31 to 32 by axis.", "HSE06 may make the gap of a non-magnetic compound of Fe far too wide, as it does pyrite's by over 1 eV, so levels may lie nearer one edge or both than is given.", "The remaining notes are on the crystal's structure and ground state.", "r²SCAN puts the magnetic metals Cr, Fe and Co too low in energy beside many of their compounds, so one that has been made can seem unstable, most of all where that element is among its competing phases.", "In an intermetallic compound, boride, carbide or silicide of a transition metal, the gap in r²SCAN can be too wide as well as too narrow."], "caution": "Some of these results are doubtful; see the notes after them.", "values": {"host_band_gap_eV": 1.4, "stable_charges": null, "transition_levels": null}, "structure": {"cell": {"a": 6.107, "c": 12.094}, "sites": [["Ta", "8d", 0.2348, 0.25, 0.125], ["Fe", "4a", 0, 0, 0], ["Pt", "4b", 0, 0, 0.5], ["Sn", "8d", 0.7638, 0.25, 0.125]], "relaxed_in": "r²SCAN", "starting_structure": "a calculated one from the Open Quantum Materials Database"}, "ground_state": {"method": "r²SCAN", "program": "our DFT code", "energy_above_hull_meV_per_atom": 9, "magnetic_order": "none"}, "notes_on_the_results": {"notes": ["VASP then ran HSE06 on two of the defect's structures and on the perfect cell, with the atoms held. Those are the states that were stable in r²SCAN or might become so, and the hybrid hasn't tested any other charge. The valence-band top is the perfect cell's highest level, moved by r²SCAN's step from its k-point to the true top, and the gap of 1.4 eV is HSE06's by our DFT code. These values leave out spin–orbit coupling, which narrows the ground state's gap by 0.05 eV.", "The defect seems to be neutral at every Fermi level, with no level found in the gap. No positive state was found to be stable in the gap. No negative state was found to be stable in the gap.", "Counting from the valence-band top, the study from r²SCAN's energies, in the same gap, has (+1/0) shallow, under 0.01 eV from the conduction-band bottom by a hydrogen-like model.", "At a charge of 0, with one unpaired electron, it has 2 Fe at 2.55 Å, 2 Pt at 2.68 Å and 5 Ta at 2.88 to 3.07 Å, where Sn had 2 Fe at 2.59 Å, 2 Pt at 2.69 Å and 5 Ta at 2.88 to 3.05 Å.", "At a charge of 0 a carrier has a wide orbital, which in so small a cell gains up to 0.12 eV too much by exchange with itself, so it may be bound that much less.", "At a charge of 0 the host's own atoms have taken moments in the hybrid, which the runs without spin lack. That can make it far too stable, so these levels and energies can't be trusted. At a charge of −1 the extra electrons spread widely from each of the search's usual starting structures that settled in PBEsol, whose conduction band lies too low. So four distorted starting structures were relaxed again at a k-point where that band lies 0.17 eV higher. None gave a settled structure with those electrons localised in the gap. A DX centre isn't ruled out.", "In our runs such a defect very seldom keeps an odd electron at every Fermi level, so another stable charge and its level may well have been missed. Only the nearest neighbours are listed, so longer bonds may be left out.", "The remaining notes are on the crystal's structure and ground state.", "The crystal lies 9 meV per atom above another structure of this formula, one from our own calculations in space group R3m."], "on_the_method": {"known_error": "Twenty donors' levels were 0.13 eV from measured ones on average, but the eight deeper than 0.1 eV were 0.3 off and the worst 1.2."}}, "run_times": {"this_property": ["Our DFT code, r²SCAN single point (12 atoms, 75 k-points): 12 s on 4 vCPUs (AMD EPYC).", "Our DFT code, HSE06 single point with band energies (12 atoms, 75 k-points, bands at 3 k-points): 88 s on 16 vCPUs (AMD EPYC).", "Our DFT code, r²SCAN single point with band energies (12 atoms, 75 k-points, bands at 4 k-points): 9 s on 4 vCPUs (AMD EPYC).", "Our DFT code, r²SCAN DFPT Γ-point phonons, permittivity and Born charges with their ground state (12 atoms, 5×5×5 k-mesh, further k-points of its own for the field's response): 99 s on 16 vCPUs (AMD EPYC).", "pydefect, finite-size charge corrections, 10 runs: 2 to 3 s each on 4 vCPUs, summing to 21 s.", "Its runs, timed or not, include those on the perfect crystal, and the semilocal search for the defect's structures."]}}